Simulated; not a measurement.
{"formula": "HfTi5Zn6", "space_group": "Immm", "property": "relaxed structure and formation energy", "method": {"name": "r²SCAN", "program": "dft", "known_error": "On alloys and other crystals with few anions or none in our tests, it missed measured formation enthalpies by 0.05 eV per atom and volumes by 1.5% on average. Its competing phases and elements may have used any of our builds. Put on one zero, their energies agreed within 0.13 meV per atom in nine of ten, but about one magnetic run in fifty ended in another state."}, "notes": ["A learned potential took the relaxation's first steps, and DFT finished it. No distortion of lower symmetry was looked for, except any that an order of spins or orbitals brings, so the crystal may be unstable against one.", "The values with spin–orbit coupling rest on a further run, with no atom moved and the spins started along c. All the others leave it out.", "The hull is built from a list of measured and predicted phases of these elements, in the same method. Most of those were relaxed by a learned potential and then loosely by DFT, which in a few left the potential's cell as it was.", "In our tests the cohesive energies of 22 transition metals missed by 0.4 eV per atom on average, and a compound carries its elements' errors in proportion.", "The states at the Fermi level are averaged over about 0.1 eV.", "A label such as Ti1 counts that element's sites, in the structure's order.", "The formation energy is relative to hcp Hf, ω-Ti (lower in r²SCAN than its usual form) and hcp Zn.", "Our list of phases has no other structure of this formula, so none was compared."], "caution": "Some of these results are doubtful; see the notes after them.", "structure": {"cell": {"a": 4.455, "b": 6.326, "c": 13.343}, "sites": [["Hf", "2a", 0, 0, 0], ["Ti", "2d", 0.5, 0, 0.5], ["Ti", "4i", 0, 0, 0.3301], ["Ti", "4j", 0.5, 0, 0.1628], ["Zn", "4h", 0, 0.2325, 0.5], ["Zn", "8l", 0, 0.2586, 0.1698]], "relaxed_in": "r²SCAN", "before_relaxation": {"source": "a calculated one from the Alexandria database", "space_group": "Immm", "cell": {"a": 4.492, "b": 6.338, "c": 13.459}, "sites": [["Hf", "2a", 0, 0, 0], ["Ti", "2d", 0.5, 0, 0.5], ["Ti", "4i", 0, 0, 0.3311], ["Ti", "4j", 0.5, 0, 0.1632], ["Zn", "4h", 0, 0.2349, 0.5], ["Zn", "8l", 0, 0.2575, 0.1702]]}}, "values": {"formation_energy_eV_per_atom": -0.225, "energy_above_hull_meV_per_atom": 35, "cohesive_energy_eV_per_atom": 3.44, "band_gap_eV": 0.0, "states_at_fermi_level_per_eV_per_atom": 0.27, "unenhanced_sommerfeld_coefficient_mJ_per_K2_per_mol_of_atoms": 0.64, "density_g_per_cm3": 7.15, "volume_Å3_per_atom": 15.67, "magnetic_order": "antiferromagnetic", "kind_of_order_is_decided_in_this_method": false, "net_moment_μB_per_formula_unit": 0.0, "formation_energy_with_spin_orbit_eV_per_atom": -0.225, "band_gap_with_spin_orbit_eV": 0.0, "states_at_fermi_level_with_spin_orbit_per_eV_per_atom": 0.27, "dimensions_of_bonding": 3, "is_polar": false, "nearest_neighbours_Å": {"Ti–Zn": 2.67, "Hf–Zn": 2.79}, "neighbours": {"Hf": "8 Zn (4 at 2.79 and 4 at 2.80 Å) and 6 Ti (4 at 3.11 and 2 at 3.16 Å)", "Ti1": "8 Zn (4 at 2.67 and 4 at 2.73 Å), 2 Hf at 3.16 Å and 4 Ti at 3.18 Å", "Ti2": "8 Zn (2 at 2.69 and 6 at 2.70 Å) and 6 Ti (2 at 3.15, 2 at 3.16 and 2 at 3.18 Å)", "Ti3": "8 Zn (2 at 2.71, 2 at 2.75 and 4 at 2.77 Å), 2 Hf at 3.11 Å and 4 Ti (2 at 3.15 and 2 at 3.16 Å)", "Zn1": "6 Ti (2 at 2.67, 2 at 2.70 and 2 at 2.75 Å), 2 Hf at 2.80 Å and 5 Zn (1 at 2.94 and 4 at 3.18 Å)", "Zn2": "7 Ti at 2.69 to 2.77 Å, 1 Hf at 2.79 Å and 6 Zn at 3.05 to 3.27 Å"}, "lowest_mixture_of_other_formulas": [{"formula": "TiZn", "space_group": "P4/mmm", "share_of_atoms": 0.833, "formation_energy_eV_per_atom": -0.263, "structure_is_by_analogy": true}, {"formula": "Hf6Zn7", "space_group": "R-3m", "share_of_atoms": 0.135, "formation_energy_eV_per_atom": -0.256, "structure_is_from": "OQMD"}, {"formula": "Hf2Zn", "space_group": "I4/mmm", "share_of_atoms": 0.031, "formation_energy_eV_per_atom": -0.202, "structure_is_from": "the Materials Project"}], "energy_above_that_mixture_meV_per_atom": 35}, "notes_on_the_results": {"notes": ["The magnetic order is undecided, since the lowest states are too close to rank with confidence. Only some starts reach its moments, and DFT often gives such a metal moments that the real one lacks, so this one's may not be real."]}, "run_times": {"relaxation_and_ground_state": ["The learned potential PET-MAD, first guess at the structure, which DFT may not use (12 atoms): 10 s on 4 vCPUs (AMD EPYC).", "r²SCAN single point, 11 runs (12 atoms): from 13 s (200 k-points, light settings) to 42 s (200 k-points, spin-polarised, light settings) on 4 vCPUs (AMD EPYC), summing to 4.8 min.", "r²SCAN single point, 9 runs (spin-polarised): from 21 s (24 atoms, 100 k-points, light settings) to 62 s (24 atoms, 120 k-points, light settings) on 16 vCPUs (AMD EPYC), summing to 5.9 min.", "r²SCAN relaxation, 3 runs (12 atoms): from 11 s (192 k-points, 4 steps) to 1.9 min (480 k-points, spin-polarised, 6 steps) on 16 vCPUs (AMD EPYC), summing to 2.2 min.", "r²SCAN single point with band energies (12 atoms, 480 k-points, bands at 220 k-points, spin-polarised): 74 s on 16 vCPUs (AMD EPYC).", "r²SCAN single point with density of states (12 atoms, 135 k-points, 1,080-point k-mesh for the density of states, spin-polarised): 36 s on 16 vCPUs (AMD EPYC).", "r²SCAN+SOC single point with density of states (12 atoms, 135 k-points, 1,080-point k-mesh for the density of states): 2.7 min on 16 vCPUs (AMD EPYC).", "Together these used 3.7 vCPU-hours."]}}